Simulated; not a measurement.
{"formula": "Fe2IrPt", "space_group": "P4/mmm", "property": "magnetocrystalline anisotropy and orbital moments", "method": {"name": "r²SCAN with spin–orbit coupling, in the projected form, by second variation, summed by tetrahedra", "program": "dft", "known_error": "On 20 ferromagnetic metals in our tests, given their measured structures and orders, it had the measured easy direction for 16 and the anisotropy constant within a factor of two for 10, but another order can reverse its sign. r²SCAN has no unique form for spins that can tilt. On 60 random magnets with small cells, in the DFT code but with smearing, older PAW data and coarser k-meshes, the spin–orbit part in its multicollinear form, which we trust less, differed from the projected form's by a median of 21%, and had the other sign for 6. In the projected form, second variation came within 10% of self-consistent runs for 56 of the 58 of those that had both."}, "notes": ["With so heavy an element, second variation can be a third off a self-consistent result.", "The anisotropy is for 0 K, and includes the dipolar energy. We haven't tested the orbital moments against measurements.", "The remaining notes are on the crystal's structure and ground state.", "r²SCAN can give a metal moments that are too large, or that the real one lacks, and can choose the wrong order."], "structure": {"cell": {"a": 2.782, "c": 7.035}, "sites": [["Fe", "2g", 0, 0, 0.2416], ["Ir", "1c", 0.5, 0.5, 0], ["Pt", "1d", 0.5, 0.5, 0.5]], "relaxed_in": "r²SCAN", "starting_structure": "a calculated one from the Alexandria database"}, "values": {"anisotropy_constant_MJ_per_m3": -12.7, "anisotropy_energy_meV_per_magnetic_atom": -2.2, "easy_plane_at_right_angles_to": "c", "direction_is_clear_of_the_k_point_error": true, "orbital_moments_μB": {"spins along c": {"Fe": 0.085}, "spins along a": {"Fe": 0.073}}}, "ground_state": {"method": "r²SCAN", "program": "dft", "energy_above_hull_meV_per_atom": 0, "magnetic_order": "antiferromagnetic"}, "notes_on_the_results": {"notes": ["In the calculated order, spins are opposed in all of the Fe–Fe pairs at 2.78 Å and in all at 3.40 Å. The real crystal's pattern can be another.", "Spin–orbit coupling is added to the collinear state by second variation. In r²SCAN the spin moments within atomic spheres are Fe ±3.27 μB.", "The spins lie in the plane at right angles to c. Along c they cost 2.16 meV per magnetic atom more, so K = −12.72 MJ/m³, to within about 0.40 from the k-points and how they are summed.", "In meV per magnetic atom, the energy along a less that along c is made of −2.19 from spin–orbit coupling in second variation with smearing, −0.01 from removing the smearing and +0.04 from the dipolar fields between the atoms (without a sample's shape). Half the change in each element's spin–orbit energy is Fe −0.07, Ir −0.79, Pt −1.11. That splits what two elements cause together equally between them, and would add up to the first part if second order were exact.", "Orbital moments are means over a site's atoms, projected on orthogonalised (Löwdin) atomic orbitals, in second variation, and positive where parallel to the atom's spin.", "The dipolar part is summed over the spin density of the run without spin–orbit coupling. It leaves out each atom's field on itself, taking an atom to be all the points that lie nearest to it. With touching spheres as the atoms, it would be +0.03 meV per magnetic atom, in place of +0.04.", "In its projected form, r²SCAN sees the spin density only along the direction that is being tested, so a tilt of the spins away from that direction has no exchange field.", "The finest k-mesh has 3,456 points. The directions' energies are summed on it by tetrahedra, which have no smearing but converge more slowly with the k-mesh. The density, the spin and orbital moments and the elements' shares have a Gaussian smearing of 0.1 eV. The PAW data and the cutoff, of 627 eV, are the defaults of the DFT code."]}, "run_times": {"this_property": ["r²SCAN single point (8 atoms, 432 k-points, spin-polarised): 52 s on 4 vCPUs (Intel Xeon).", "NumPy and SciPy, dipolar sum over the spin density: 7 s on 4 vCPUs (Intel Xeon).", "r²SCAN single point with force-theorem magnetic anisotropy, continued from the converged state (8 atoms, 432 k-points, 3,456-point k-mesh for the non-self-consistent bands, spin-polarised): 7.6 min on 4 vCPUs (Intel Xeon).", "Together these used 34 vCPU-minutes."]}}